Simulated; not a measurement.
{"step": "CH3CCH* → CH3CC* + H*", "face": "tetragonal MoSi₂(112)", "about": "Part of a network of reactions for the thermal atomic layer deposition of MoSi2 on itself. The slab was cut from the crystal at rev-vdW-DF2's lattice (a = 3.215, c = 7.867 Å), and is 8.3 Å thick, with its lowest 57% of atoms held and Si outermost. In rev-vdW-DF2 it had the lowest surface energy of 19 endings of 9 low-index faces that aren't polar, each in its smallest cell, at chemical potentials midway between those of the film's equilibria with its two neighbouring solids. In rev-vdW-DF2's tests of this slab with Cl, CO and an adatom, a finer k-mesh than the energies' moved an energy of adsorption by up to 0.02 eV (1.8%), a wider cell (where the site was the same) by 0.03 eV (2.3%), and more held layers by 0.09 eV (7.4%), where the percentages are of those energies' mean size. Its outer atoms shift off their symmetric places, in patterns that lie within 0.02 eV a cell of one another. The film is taken to be this form of the crystal, though it may grow in another, or be amorphous.", "method": "Plane-wave PAW DFT in our DFT code. rev-vdW-DF2 made the structures and vibrations, from starts that learned potentials proposed, and r²SCAN+rVV10, optB88-vdW and RPBE are single points on those structures. optB88-vdW is close kin to rev-vdW-DF2, so their agreement shows little, and RPBE has no dispersion, so it binds large fragments too weakly. A star marks what is adsorbed. Each fragment is alone in its cell on a clean face, where a film that grows is crowded and rough. Energies are electronic, with no zero-point energy unless they say so. The slab is Mo24Si60, with its lowest 48 atoms held, in a cell of 1.24 nm² by 25 Å, with a dipole correction. Its k-mesh is 2×2 shifted for structures and 3×3 for energies, which are extrapolated from a Gaussian smearing of 0.2 eV. Each energy had a search for lower electronic states. rev-vdW-DF2's also tested for a magnet, and the other methods have spin only where it found one. Wavenumbers are with the slab held still, so by the reduced mass the stretch of a bond to one of its atoms is too low, by up to about half where that atom is much the lighter. Reactants and products are each at their lowest found, and apart, from runs that aren't among those timed here. Free molecules and solids were relaxed in rev-vdW-DF2 too, in cells and meshes of their own, and each method has one cutoff for them and the slab. Atoms count as bonded within 1.22 times the sum of their covalent radii plus 0.1 Å, and hollows of different stacking aren't told apart.", "search": "The learned potential PET-MAD began 18 scans and 40 guesses with the bonds half made, and refined the lowest, which it also tried at 24 other places. Another learned potential climbed from 32 copies of the lowest tops. DFT tried 1 of the lowest paths, and a lower one may exist. Moves between sites and conformers are taken to be faster than the step. One calculator jumped between all these structures, which is the likely cause of any warning on its trajectory's energy.", "known_errors": ["Against 15 barriers of small molecules on Ru, Rh, Ir and NiAl, derived from measurements (three are those of functionals that match molecular beams, one of them RPBE), the mean absolute error was 0.41 eV (46% of the mean size) in rev-vdW-DF2, 0.50 (55%) in r²SCAN+rVV10, 0.35 (39%) in optB88-vdW and 0.16 (18%) in RPBE. On average rev-vdW-DF2 put the 7 from the gas 0.56 eV (77%) too low, the 5 splittings on the surface 0.29 eV (31%) too low and the 3 recombinations 0.28 eV (22%) too high. In rev-vdW-DF2, 29 differences between them of over 0.2 eV (0.87 on average) were 58% off, and 86% had the right sign. So rev-vdW-DF2 missed our pass mark (0.2 eV and 25%, with differences under 50% off and 85% right in sign). RPBE met it. Trends between faces are barely tested. No measured case had a halogen, a precursor or a large ligand, or was on Mo or a silicide.", "A random 162 steps were searched again on PET-MAD alone, about three times as hard and from another seed. In rev-vdW-DF2 its top was over 0.1 eV lower (about 14% of a typical barrier) in 24, and that much higher in 11. Only 10 of the lower ones were converged saddles that lead to the products, and those were at most 0.5 eV lower.", "As a test of the program alone, VASP made r²SCAN+rVV10 single points on the same structures for 1099 steps of smaller fragments without spin. Its barriers differed from our DFT code's by a mean 0.004 eV (0.6% of their mean size), and by at most 0.03."], "outcome": "The top is a saddle that was converged on DFT's forces, with a negative curvature along its mode. DFT relaxations from its two sides gave the structures before and after it. Those could stop at 0.05 eV/Å, so either may be a shelf and no true minimum.", "top_above_the_reactants_eV": {"rev-vdW-DF2": 0.95, "r²SCAN+rVV10": 0.95, "optB88-vdW": 0.99, "RPBE": 0.97, "range": "0.04 eV, 4% of their mean size (0.04 eV without RPBE)"}, "top_above_the_free_molecule_eV": {"rev-vdW-DF2": -1.21, "r²SCAN+rVV10": -1.39, "optB88-vdW": -1.13, "RPBE": -0.3, "range": "1.09 eV, 108% of their mean size (0.26 eV without RPBE)", "signs": "agree"}, "reaction_energy_eV": {"rev-vdW-DF2": -0.28, "r²SCAN+rVV10": -0.35, "optB88-vdW": -0.28, "RPBE": -0.27, "range": "0.08 eV, 27% of their mean size (0.07 eV without RPBE)", "signs": "agree"}, "rates": {"about": "By transition-state theory, at kT/h over the highest in free energy of the top and the two sides, with no tunnelling, diffusion or count of equivalent paths. Where two fragments meet, a constant is per site, and is to be multiplied by both coverages. The adsorbate's atoms vibrate harmonically on a rigid slab, with imaginary modes and those under 50 cm⁻¹ raised to that, which understates the entropy of what is loosely bound.", "°C": [200, 300, 400], "forward": {"rev-vdW-DF2_zero_point_change_to_the_top_eV": -0.16, "rev-vdW-DF2_prefactor_over_the_top_at_300_°C_per_s": "1.1e+13", "log10_rate_constant_per_s": {"rev-vdW-DF2": [4.6, 6.1, 7.2], "r²SCAN+rVV10": [4.6, 6.1, 7.2], "optB88-vdW": [4.1, 5.7, 6.9], "RPBE": [4.3, 5.9, 7.0], "range": [0.5, 0.4, 0.3], "range_without_RPBE": [0.5, 0.4, 0.3]}}, "backward": {"rev-vdW-DF2_zero_point_change_to_the_top_eV": -0.05, "rev-vdW-DF2_prefactor_over_the_top_at_300_°C_per_s": "1.5e+13", "log10_rate_constant_per_s": {"rev-vdW-DF2": [0.6, 2.8, 4.4], "r²SCAN+rVV10": [-0.2, 2.2, 3.9], "optB88-vdW": [0.1, 2.4, 4.0], "RPBE": [0.4, 2.7, 4.3], "range": [0.8, 0.6, 0.5], "range_without_RPBE": [0.8, 0.6, 0.5]}}, "from_the_gas": {"about": "Of an ideal gas that is trapped at every collision, and then either leaves or takes this step, on 15 sites a nm².", "collisions_per_site_and_s_at_10_Pa": [13000.0, 12000.0, 11000.0], "log10_chance_per_collision": {"rev-vdW-DF2": [0.0, 0.0, 0.0], "r²SCAN+rVV10": [0.0, 0.0, 0.0], "optB88-vdW": [0.0, 0.0, 0.0], "RPBE": [-1.0, -1.6, -2.0], "range": [1.0, 1.6, 2.0], "range_without_RPBE": [0.0, 0.0, 0.0]}}}, "in_rev-vdW-DF2": {"apart": {"CH3CCH*": "C to 1 Mo and 1 Si (×2)", "CH3CC*": "C to 1 Mo and 2 Si; C to 1 Mo and 1 Si", "H*": "H to 1 Si"}, "along_the_path": {"before": {"eV_against_the_top_on_the_structures_mesh": -0.95, "parting_C1–H2_Å": 1.11, "bonded": "C to 1 Mo and 1 Si (×2)"}, "top": {"eV_against_the_top_on_the_structures_mesh": 0.0, "parting_C1–H2_Å": 1.78, "bonded": "C to 1 Mo and 1 Si (×2); H to 1 Si"}, "after": {"eV_against_the_top_on_the_structures_mesh": -0.75, "parting_C1–H2_Å": 2.76, "bonded": "C to 1 Mo and 2 Si; H to 1 Si; C to 1 Mo and 1 Si"}}, "at_the_top": {"bonds_to_the_slab_Å": {"C1–Si(s)": [1.83], "C1–Mo(s)": [2.22], "H2–Si(s)": [1.58], "C3–Si(s)": [1.89], "C3–Mo(s)": [2.36]}, "own_bonds_Å": {"C1–C3": 1.4, "C3–C4": 1.51, "C4–H5": 1.1, "C4–H6": 1.1, "C4–H7": 1.1}, "bader_charge_e": -2.15, "bader_charges_e": {"C1": -1.04, "H2": -0.45, "C3": -0.74, "C4": 0.04, "H5": 0.01, "H6": 0.02, "H7": 0.01}, "work_function_eV": {"clean": 4.58, "with_it": 4.37}, "d_band_centre_of_the_bonded_atoms_when_clean_eV": -0.28, "largest_move_of_a_slab_atom_Å": 0.73, "wavenumbers_cm-1": "834i 130 195 216 296 347 388 435 618 766 956 992 1053 1301 1352 1417 1427 1692 2913 2973 2997", "structure_Å": "C1 0.00 0.00 0.68; H2 1.56 0.40 1.44; C3 -0.22 -1.33 1.08; C4 0.47 -2.00 2.24; H5 0.52 -3.09 2.10; H6 -0.09 -1.81 3.17; H7 1.50 -1.62 2.37; Mo(s) 0.48 -1.13 -1.16; Si(s) -0.52 1.41 -0.35; Si(s) 2.39 0.30 0.10; Si(s) -1.47 -2.26 0.00"}}, "notes": ["No barrier was sought between the gas and its adsorbed state."], "doubts": ["Some of these results are doubtful; see the notes after them."], "notes_on_the_results": {"doubts": ["CH3CC* moves distant atoms of the slab by up to 0.58 Å, so its energy may include a change of the face itself."]}, "run_times": ["a search for a fragment's poses with the learned potential PET-MAD (91 atoms): 525 s on 16 vCPUs (AMD EPYC).", "a search for a step's saddles with the learned potential PET-MAD (91 atoms): 1,038 s on 16 vCPUs (AMD EPYC).", "rev-vdW-DF2 search for a saddle and its ends in our DFT code, with the learned potential PET-MAD choosing the steps (91 atoms): 258 s on 16 vCPUs (AMD EPYC).", "rev-vdW-DF2 relaxation of a slab in our DFT code (84 atoms): 23 s on 16 vCPUs (AMD EPYC).", "rev-vdW-DF2 single point on a slab in our DFT code, with a search for lower electronic states, 3 runs (84 to 91 atoms): 16 to 188 s each on 16 vCPUs (AMD EPYC).", "r²SCAN+rVV10 single point on a slab in our DFT code, with a search for lower electronic states, 2 runs (84 to 91 atoms): 92 to 117 s each on 16 vCPUs (AMD EPYC).", "optB88-vdW single point on a slab in our DFT code, with a search for lower electronic states, 2 runs (84 to 91 atoms): 29 to 42 s each on 16 vCPUs (AMD EPYC).", "RPBE single point on a slab in our DFT code, with a search for lower electronic states, 2 runs (84 to 91 atoms): 33 to 41 s each on 16 vCPUs (AMD EPYC).", "searches for saddles and their ends with a learned potential, and not DFT (91 atoms): 27 s on one shared H100.", "rev-vdW-DF2 force constants of an adsorbate by finite differences in our DFT code, 2 runs (91 atoms): 196 to 314 s each on 16 vCPUs (AMD EPYC)."]}